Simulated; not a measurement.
{"formula": "Ni2Pt3Cu3", "space_group": "Immm", "property": "magnetocrystalline anisotropy and orbital moments", "method": {"name": "r²SCAN with spin–orbit coupling, in the projected form, by second variation, summed by tetrahedra", "program": "dft", "known_error": "On 20 ferromagnetic metals in our tests, given their measured structures and orders, it had the measured easy direction for 16 and the anisotropy constant within a factor of two for 10, but another order can reverse its sign. r²SCAN has no unique form for spins that can tilt. On 60 random magnets with small cells, in the DFT code but with smearing, older PAW data and coarser k-meshes, the spin–orbit part in its multicollinear form, which we trust less, differed from the projected form's by a median of 21%, and had the other sign for 6. In the projected form, second variation came within 10% of self-consistent runs for 56 of the 58 of those that had both."}, "notes": ["The anisotropy is for 0 K, and includes the dipolar energy. We haven't tested the orbital moments against measurements.", "An element's sites are numbered as they come in the structure.", "The remaining notes are on the crystal's structure and ground state.", "r²SCAN can give a metal moments that are too large, or that the real one lacks, and can choose the wrong order."], "caution": "Some of these results are doubtful; see the notes after them.", "values": {"anisotropy_constant_MJ_per_m3": 0.032, "anisotropy_energy_meV_per_magnetic_atom": 0.01, "hard_axis": "c", "direction_is_clear_of_the_k_point_error": false, "orbital_moments_μB": {"spins along b": {"Ni": 0.025, "Pt2": 0.095}, "spins along a": {"Ni": 0.019, "Pt2": 0.082}}}, "structure": {"cell": {"a": 3.633, "b": 3.78, "c": 14.933}, "sites": [["Ni", "4i", 0, 0, 0.2499], ["Pt", "2a", 0, 0, 0], ["Pt", "4j", 0.5, 0, 0.3679], ["Cu", "2c", 0.5, 0.5, 0], ["Cu", "4j", 0.5, 0, 0.1304]], "relaxed_in": "r²SCAN", "starting_structure": "a calculated one from the Alexandria database"}, "ground_state": {"method": "r²SCAN", "program": "dft", "energy_above_hull_meV_per_atom": 42, "magnetic_order": "antiferromagnetic"}, "notes_on_the_results": {"notes": ["In the calculated order, spins are parallel out to 7.27 Å, and opposed in all of the Ni–Ni pairs at 7.47 Å and in none at 7.56 Å. The real crystal's pattern can be another.", "Spin–orbit coupling is added to the collinear state by second variation. In r²SCAN the spin moments within atomic spheres are Ni ±0.86, Pt2 ±0.20 μB.", "The easiest direction comes out as b. Spins along a cost 0.010 meV per magnetic atom more, and along c, the hardest, 1.066. The barrier between the first two is K = 0.032 MJ/m³, to within about 0.093 from the k-points and how they are summed. K is too near its error, so which direction is easier isn't settled.", "In meV per magnetic atom, the energy along a less that along b is made of +0.064 from spin–orbit coupling in second variation with smearing, −0.054 from removing the smearing and +0.000 from the dipolar fields between the atoms (without a sample's shape). Half the change in each element's spin–orbit energy is Ni −0.157, Pt +0.223, Cu +0.099. That splits what two elements cause together equally between them, and would add up to the first part if second order were exact. Here the shares add up to +0.165, which is far from it, so they are at best a rough guide to which element causes the anisotropy.", "Orbital moments are means over a site's atoms, projected on orthogonalised (Löwdin) atomic orbitals, in second variation, and positive where parallel to the atom's spin.", "The elements' parts add up to far more than the first part, as second order isn't enough, so second variation may be far off a self-consistent result.", "The dipolar part is summed over the spin density of the run without spin–orbit coupling. It leaves out each atom's field on itself, taking an atom to be all the points that lie nearest to it. With touching spheres as the atoms, it would be +0.0002 meV per magnetic atom, in place of +0.0003.", "In its projected form, r²SCAN sees the spin density only along the direction that is being tested, so a tilt of the spins away from that direction has no exchange field.", "The finest k-mesh has 5,400 points. The directions' energies are summed on it by tetrahedra, which have no smearing but converge more slowly with the k-mesh. The density, the spin and orbital moments and the elements' shares have a Gaussian smearing of 0.1 eV. The PAW data and the cutoff, of 627 eV, are the defaults of the DFT code."]}, "run_times": {"this_property": ["r²SCAN single point (16 atoms, 200 k-points, spin-polarised): 68 s on 8 vCPUs (Intel Xeon).", "NumPy and SciPy, dipolar sum over the spin density: 9 s on 8 vCPUs (Intel Xeon).", "r²SCAN single point with force-theorem magnetic anisotropy, continued from the converged state, 2 runs (16 atoms, 200 k-points, spin-polarised): 10 min (1,600-point k-mesh for the non-self-consistent bands) and 25 min (5,400-point k-mesh for the non-self-consistent bands) on 8 vCPUs (Intel Xeon).", "Together these used 4.9 vCPU-hours."]}}